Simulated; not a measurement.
{"material": "amorphous SiO₂/largely crystalline HfO₂ with an oxide layer of 50% B and 50% V", "family": "dipole layers between amorphous silica and largely crystalline hafnia", "design": {"dopant": "B", "codopant": "V", "share": 50}, "added_cations_1e14_per_cm2": {"B": 3.63, "V": 3.63}, "method": "Learned potentials made this structure. NEP89 quenched the two films, and PET-MAD relaxed them, and then, with every mass set to 25 u, melted the middle of the stack at 5000 K, held it at 3200 K for 4.5 ps, cooled it to 1400 K in 9 ps and then to 100 K, and relaxed it. r²SCAN at 500 eV (PAW, Γ point, dipole correction) then relaxed it for up to 12 steps, towards 0.12 eV/Å. Atoms tagged 0 stayed where the potentials put them, and those tagged 2 moved as one body. The undoped stacks' and crystalline oxides' values were calculated beforehand in the DFT code, with the same PAW files. A threshold shift is the vacuum step of a blank, which is the same stack with a layer of HfO₂, less this stack's.", "check_against_measurements": "This method missed its check: for six elements, differences between mean shifts were 0.32 V off, where 0.25 was allowed and predicting no change gives 0.44. That supports a large change's direction, and not its size. The other quantities are unchecked. No measured shift was compared for B. No measured shift was compared for V.", "limits": "There is no silicon channel, gate metal or fixed charge, and the layer was put at the interface by hand. The potentials have no explicit long-range electrostatics. PET-MAD's energies favour large dipoles more than r²SCAN's do, so it probably exaggerates differences between layers. The slab's free faces can set its gap. The melt's height is fixed by an assumed volume for each oxide, which the added thickness mostly repeats.", "note": "This is one small glass. Its step scatters from glass to glass by 0.6 to 1.2 V, depending on the layer, so only the mean of many is a prediction. A state's shares are as the DFT code divides it among the atoms, and another division would give other shares.", "zero_of_the_shifts": "The blank only adds HfO₂ to HfO₂, which should shift nothing, yet its vacuum step lies 0.26 ± 0.05 V from that of the stack with no layer, for an unknown cause. So the zero of these shifts is unsure by about that much, and those from the blank were mostly more negative than the measured ones. This layer's mean shift is negative from the blank and positive from the stack with no layer, so the calculation doesn't show which way it moves a threshold.", "threshold_shift_of_all_cells_V": {"mean": -0.164, "standard_error": 0.074, "cells": 119, "mean_from_the_stack_with_no_layer": 0.111}, "r2SCAN": {"vacuum_step_hafnia_less_silica_eV": -1.649, "slab_gap_eV": 1.57, "highest_filled_state_shares": {"Si": 0.0, "O": 0.95, "Hf": 0.05, "B": 0.0, "V": 0.0}, "lowest_empty_state_shares": {"Si": 0.0, "O": 0.25, "Hf": 0.01, "B": 0.01, "V": 0.73}, "threshold_shift_V": -0.283, "largest_force_left_eV_per_angstrom": 0.286, "dopants": {"B": {"effective_coordination_number": 2.91, "oxygen_bond_angstrom": 1.365, "share_of_its_oxygens_on_Si": 0.42, "share_of_its_oxygens_on_Hf": 0.42}, "V": {"effective_coordination_number": 3.83, "oxygen_bond_angstrom": 1.713, "share_of_its_oxygens_on_Si": 0.07, "share_of_its_oxygens_on_Hf": 0.57}}, "Si_O_Si_bridges": 43, "oxygens_on_one_Si": 10, "O_O_bonds": 0}, "structure_from_the_learned_potentials": {"cell_angstrom": [10.5, 10.5, 29.0], "elements": "Si O O O O Si Si O O O Si O Si O O Si Si O Si Si O O O O O O O Si O O Si O O O O O O O Si O Si Si O O Si O Si O O O O Si O O O O Si O O O Si O O Si O O Si O O Si Si Si O Hf Hf O O O O O O O O Hf O Hf O O O O O Hf O Hf O Hf O O O O O Hf Hf O O Hf Hf O O O O O Hf Hf O O O O Hf Hf O O O O Hf Hf O O O O Hf Hf O O Hf Hf O Hf Hf O O O Hf O O O B O O B O O O O O O B V O V O V O O O O V B", "tags": "000001011011011100101010101100101100001101100101011011011110000110100100221222121111112221212121122121112212111222111122122112111222222112212211111111111111111111111111", "positions_angstrom": [[2.89, 8.423, 5.762], [7.888, 6.806, 6.11], [8.286, 2.009, 7.088], [9.665, 8.575, 5.614], [4.387, 8.602, 5.187], [7.699, 2.535, 12.881], [6.776, 9.222, 8.644], [4.121, 3.29, 9.839], [0.035, 4.491, 12.903], [8.072, 8.752, 7.78], [10.222, 8.769, 11.444], [10.166, 5.117, 10.427], [1.938, 3.24, 6.829], [7.328, 10.375, 9.644], [9.13, 7.804, 15.362], [9.151, 6.205, 9.844], [1.843, 8.073, 8.303], [3.144, 2.26, 6.349], [8.98, 9.091, 14.379], [1.388, 6.0, 6.304], [6.294, 2.113, 10.417], [4.971, 0.527, 5.597], [1.101, 8.195, 12.079], [1.742, 9.541, 5.405], [7.714, 6.215, 10.6], [8.966, 5.626, 8.298], [9.726, 7.723, 10.255], [6.326, 7.002, 10.765], [0.643, 9.047, 7.762], [0.4, 2.81, 6.525], [0.354, 1.205, 10.132], [2.182, 4.626, 6.066], [3.628, 8.883, 12.002], [8.017, 3.939, 12.17], [7.006, 9.18, 5.352], [5.868, 2.868, 6.041], [1.496, 6.551, 7.835], [10.315, 5.756, 6.006], [2.52, 7.893, 11.405], [6.164, 8.01, 9.518], [8.16, 8.385, 6.185], [6.833, 0.709, 10.944], [7.939, 1.135, 12.077], [10.125, 0.452, 6.134], [8.85, 5.644, 6.675], [1.985, 1.478, 10.062], [0.329, 9.528, 6.224], [2.286, 8.15, 9.826], [4.987, 1.571, 8.1], [10.265, 2.465, 11.005], [2.997, 6.39, 11.78], [9.874, 1.693, 7.106], [10.467, 10.257, 10.785], [5.619, 10.427, 11.614], [2.157, 7.042, 5.327], [7.467, 9.609, 14.422], [5.144, 9.148, 12.462], [1.894, 3.907, 11.044], [9.285, 8.83, 12.783], [5.635, 9.435, 7.517], [4.702, 1.822, 6.508], [6.578, 3.609, 8.403], [3.113, 8.473, 7.379], [0.291, 3.99, 11.397], [10.021, 5.029, 15.58], [1.97, 3.516, 8.414], [2.524, 3.019, 9.849], [10.328, 1.296, 8.591], [8.047, 4.34, 6.211], [5.478, 2.693, 9.184], [7.188, 3.207, 6.933], [5.518, 9.542, 5.903], [3.448, 1.839, 21.986], [10.447, 0.369, 23.379], [1.782, 7.004, 18.494], [6.943, 1.838, 21.99], [5.192, 4.326, 23.755], [5.198, 6.767, 23.806], [5.157, 8.543, 20.045], [5.199, 9.576, 23.752], [1.631, 3.42, 15.505], [5.966, 2.718, 17.567], [8.732, 8.338, 20.246], [3.33, 9.576, 19.648], [3.526, 2.52, 13.884], [10.471, 4.225, 19.648], [10.444, 4.367, 21.798], [10.442, 7.09, 21.993], [10.452, 9.618, 21.794], [8.777, 10.487, 18.907], [1.7, 9.573, 23.75], [5.2, 7.465, 17.759], [3.444, 4.367, 21.8], [3.435, 4.44, 19.631], [10.445, 1.841, 21.992], [6.931, 2.714, 19.496], [1.718, 8.305, 20.137], [3.445, 7.088, 21.996], [8.693, 4.326, 23.754], [8.826, 3.05, 20.202], [6.95, 7.086, 21.987], [1.941, 1.808, 18.228], [9.012, 7.099, 17.234], [7.18, 6.111, 13.955], [1.699, 1.514, 23.802], [3.448, 0.368, 23.377], [5.258, 0.843, 17.367], [8.691, 6.771, 23.813], [6.389, 0.854, 19.265], [1.404, 0.766, 14.335], [0.876, 0.96, 16.596], [3.451, 9.613, 21.795], [6.946, 5.62, 23.382], [8.694, 2.956, 22.281], [3.239, 8.462, 17.941], [0.399, 3.298, 17.85], [0.058, 8.247, 17.999], [7.956, 3.947, 18.06], [6.944, 0.371, 23.381], [8.695, 8.206, 22.278], [5.17, 3.347, 20.169], [1.693, 4.323, 23.754], [8.699, 9.579, 23.746], [7.347, 7.648, 18.16], [8.791, 4.77, 13.852], [1.695, 8.204, 22.278], [3.423, 1.367, 16.325], [3.733, 0.805, 18.759], [3.134, 3.418, 18.032], [5.193, 1.519, 23.808], [5.194, 2.958, 22.28], [5.198, 8.204, 22.279], [1.689, 6.765, 23.808], [6.946, 9.616, 21.797], [10.44, 5.619, 23.384], [7.127, 9.404, 19.471], [1.639, 2.998, 20.099], [1.696, 2.956, 22.278], [3.442, 5.618, 23.386], [1.597, 5.509, 19.829], [8.693, 1.519, 23.808], [6.946, 4.364, 21.799], [10.304, 9.536, 19.6], [7.618, 5.628, 16.147], [6.026, 0.605, 15.561], [4.464, 4.894, 12.836], [6.227, 10.096, 14.698], [1.774, 5.888, 16.735], [8.365, 2.857, 14.34], [0.509, 0.436, 15.4], [1.422, 0.262, 19.438], [10.105, 5.693, 18.222], [5.53, 4.058, 15.325], [5.151, 9.553, 14.02], [5.737, 7.053, 15.814], [6.049, 2.536, 13.126], [6.746, 6.358, 15.207], [4.93, 3.58, 13.85], [9.926, 10.218, 15.076], [2.433, 1.939, 15.09], [3.755, 6.248, 18.785], [0.761, 4.548, 16.567], [5.827, 5.368, 18.036], [6.122, 7.902, 12.107], [5.756, 9.443, 17.727], [5.117, 5.918, 10.794], [6.656, 4.336, 17.076], [4.181, 5.734, 11.766]]}, "structure_after_r2SCAN": {"cell_angstrom": [10.5, 10.5, 29.0], "elements": "Si O O O O Si Si O O O Si O Si O O Si Si O Si Si O O O O O O O Si O O Si O O O O O O O Si O Si Si O O Si O Si O O O O Si O O O O Si O O O Si O O Si O O Si O O Si Si Si O Hf Hf O O O O O O O O Hf O Hf O O O O O Hf O Hf O Hf O O O O O Hf Hf O O Hf Hf O O O O O Hf Hf O O O O Hf Hf O O O O Hf Hf O O O O Hf Hf O O Hf Hf O Hf Hf O O O Hf O O O B O O B O O O O O O B V O V O V O O O O V B", "tags": "000001011011011100101010101100101100001101100101011011011110000110100100221222121111112221212121122121112212111222111122122112111222222112212211111111111111111111111111", "positions_angstrom": [[2.89, 8.423, 5.762], [7.888, 6.806, 6.11], [8.286, 2.009, 7.088], [9.665, 8.575, 5.614], [4.387, 8.602, 5.187], [7.568, 2.426, 12.892], [6.776, 9.222, 8.644], [4.117, 3.244, 9.863], [-0.044, 4.376, 12.923], [8.072, 8.752, 7.78], [10.25, 8.648, 11.305], [10.142, 4.999, 10.428], [1.938, 3.24, 6.829], [7.339, 10.311, 9.688], [9.215, 6.859, 14.771], [9.188, 6.128, 9.828], [1.843, 8.073, 8.303], [3.144, 2.26, 6.349], [9.03, 8.365, 14.146], [1.388, 6.0, 6.304], [6.332, 2.064, 10.376], [4.971, 0.527, 5.597], [1.083, 8.082, 12.046], [1.742, 9.541, 5.405], [7.781, 6.205, 10.633], [8.966, 5.626, 8.298], [9.843, 7.625, 10.09], [6.357, 6.94, 10.708], [0.643, 9.047, 7.762], [0.4, 2.81, 6.525], [0.365, 1.136, 10.115], [2.182, 4.626, 6.066], [3.59, 8.783, 12.083], [8.014, 3.752, 12.121], [7.006, 9.18, 5.352], [5.868, 2.868, 6.041], [1.496, 6.551, 7.835], [10.315, 5.756, 6.006], [2.516, 7.832, 11.375], [6.194, 7.932, 9.446], [8.16, 8.385, 6.185], [6.769, 0.645, 10.95], [7.821, 0.98, 12.162], [10.125, 0.452, 6.134], [8.85, 5.644, 6.675], [1.992, 1.423, 10.03], [0.329, 9.528, 6.224], [2.299, 8.202, 9.818], [4.987, 1.571, 8.1], [10.263, 2.341, 11.046], [3.004, 6.314, 11.596], [9.874, 1.693, 7.106], [10.492, 10.164, 10.731], [5.477, 10.387, 11.513], [2.157, 7.042, 5.327], [7.536, 8.798, 14.499], [5.134, 9.081, 12.391], [1.857, 3.821, 11.054], [9.182, 8.554, 12.533], [5.635, 9.435, 7.517], [4.702, 1.822, 6.508], [6.578, 3.609, 8.403], [3.113, 8.473, 7.379], [0.254, 3.882, 11.422], [9.785, 4.491, 15.62], [1.97, 3.516, 8.414], [2.511, 2.977, 9.842], [10.328, 1.296, 8.591], [8.047, 4.34, 6.211], [5.484, 2.683, 9.184], [7.188, 3.207, 6.933], [5.518, 9.542, 5.903], [3.361, 1.001, 21.628], [10.361, -0.469, 23.022], [1.679, 6.185, 18.194], [6.857, 1.001, 21.633], [5.106, 3.488, 23.398], [5.112, 5.93, 23.449], [5.081, 7.742, 19.653], [5.113, 8.738, 23.394], [1.398, 2.64, 15.066], [5.884, 2.145, 17.245], [8.644, 7.548, 19.881], [3.218, 8.808, 19.289], [3.283, 2.072, 13.413], [10.371, 3.508, 19.339], [10.358, 3.529, 21.441], [10.355, 6.252, 21.636], [10.366, 8.78, 21.437], [8.738, 9.717, 18.558], [1.614, 8.735, 23.392], [5.061, 6.775, 17.515], [3.358, 3.53, 21.443], [3.36, 3.646, 19.286], [10.359, 1.004, 21.635], [6.863, 2.09, 19.117], [1.621, 7.491, 19.791], [3.359, 6.25, 21.639], [8.607, 3.488, 23.397], [8.751, 2.286, 19.827], [6.863, 6.248, 21.63], [1.826, 1.046, 18.016], [9.001, 6.29, 16.87], [6.823, 5.8, 13.614], [1.613, 0.677, 23.445], [3.362, -0.469, 23.02], [5.266, 0.2, 17.06], [8.605, 5.933, 23.456], [6.375, 0.202, 18.876], [1.449, -0.058, 14.016], [1.057, 0.206, 16.278], [3.365, 8.775, 21.438], [6.859, 4.782, 23.025], [8.607, 2.118, 21.924], [3.117, 7.679, 17.626], [0.308, 2.59, 17.516], [0.004, 7.504, 17.572], [7.938, 3.391, 17.667], [6.858, -0.467, 23.024], [8.609, 7.368, 21.921], [5.073, 2.563, 19.822], [1.607, 3.485, 23.397], [8.613, 8.741, 23.389], [7.344, 6.992, 17.732], [8.644, 4.733, 13.786], [1.608, 7.366, 21.921], [3.623, 0.726, 15.692], [3.598, 0.003, 18.292], [3.051, 2.584, 17.699], [5.107, 0.682, 23.451], [5.108, 2.121, 21.923], [5.112, 7.366, 21.922], [1.603, 5.927, 23.451], [6.86, 8.778, 21.44], [10.354, 4.781, 23.027], [7.083, 8.677, 19.079], [1.526, 2.195, 19.769], [1.61, 2.119, 21.921], [3.356, 4.78, 23.028], [1.559, 4.69, 19.539], [8.607, 0.681, 23.45], [6.86, 3.526, 21.442], [10.223, 8.704, 19.244], [7.379, 5.137, 15.717], [6.498, 0.164, 15.51], [4.256, 4.669, 12.652], [6.48, 9.638, 14.649], [1.734, 4.982, 16.485], [8.053, 2.807, 14.393], [0.64, -0.405, 15.136], [1.353, -0.548, 19.189], [10.002, 5.1, 18.161], [5.114, 3.629, 15.121], [5.31, 9.412, 13.95], [5.401, 6.497, 15.546], [5.893, 2.417, 12.934], [6.417, 5.915, 14.878], [4.616, 3.274, 13.594], [10.074, 9.302, 14.978], [2.435, 1.228, 14.661], [3.658, 5.448, 18.461], [0.676, 3.718, 16.194], [5.806, 4.747, 17.696], [6.136, 7.887, 12.001], [5.641, 8.769, 17.399], [5.188, 5.815, 10.777], [6.608, 3.72, 16.702], [4.16, 5.613, 11.642]]}, "run_times": ["melt and quench of 2 cells with the learned potential PET-MAD, 64 runs (168 atoms): 3,073 to 8,856 s each on 4 vCPUs (AMD EPYC, Intel Xeon).", "r²SCAN relaxation, 128 runs (168 atoms): 133 to 904 s each on 16 vCPUs (AMD EPYC, Intel Xeon).", "HSE06 single point, 4 runs (168 atoms): 426 to 1,150 s each on 16 vCPUs (AMD EPYC, Intel Xeon)."]}